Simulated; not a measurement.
{"formula": "Ti3V3Sn2", "space_group": "R32", "property": "magnetic ground state among collinear orders", "method": {"name": "r²SCAN", "program": "dft", "known_error": "On metals of V to Ni other than oxides and halides in our tests, it told rightly whether a magnet has a net moment or is an antiferromagnet in 82 of 96, made strong magnets' net moments 14% too large on average, and gave moments to 13 of 22 that have no magnetic order. Its competing phases and elements may have used any of our builds. Put on one zero, their energies agreed within 0.13 meV per atom in nine of ten, but about one magnetic run in fifty ended in another state."}, "notes": ["The moments are spins alone, and a site's is that within a sphere whose radius is about 0.4 of its atom's shortest bond.", "The values with spin–orbit coupling rest on a further run, with no atom moved and the spins started along c. All the others leave it out.", "Plain r²SCAN's moments in the antiferromagnetic metals that we tested were about right where the measured ones are large, but 1 to 2 μB too high where those are about 2 μB or less. Plain r²SCAN also gives moments, small or large, to many metals that have no magnetic order.", "r²SCAN's large moments on V made several metals' volumes over 5% too large in our tests."], "caution": "Some of these results are doubtful; see the notes after them.", "values": {"magnetic_order": "antiferromagnetic", "kind_of_order_is_decided_in_this_method": true, "net_moment_μB_per_formula_unit": 0.0, "site_moments_μB": {"Ti": [0.87, -0.87, 0.0], "V": [1.52, -1.52], "Sn": [0.04, -0.04]}, "with_spin_orbit": {"sizes_of_spin_moments_μB": {"Ti": {"from": 0.0, "to": 0.87}, "V": 1.52}}, "without_it_on_the_same_k_points": {"sizes_of_spin_moments_μB": {"Ti": {"from": 0.0, "to": 0.87}, "V": 1.52}}, "list_of_orders": [{"order": "the ground state's order (spins opposed in all of the Ti–V pairs at 2.57 Å and half of the V–V pairs at 3.07 Å)", "energy_meV_per_magnetic_atom": -16.4}, {"order": "Ti opposed to V (spins opposed in all of the Ti–V pairs at 2.57 Å and none of the V–V pairs at 3.07 Å)", "energy_meV_per_magnetic_atom": 0}, {"order": "spins opposed in 1/3 of the Ti–V pairs at 2.57 Å and 2/3 of the V–V pairs at 3.07 Å", "energy_meV_per_magnetic_atom": 19.1}]}, "structure": {"cell": {"a": 7.318, "c": 8.754}, "sites": [["Ti", "9d", 0.254, 0, 0], ["V", "9e", 0.7411, 0, 0.5], ["Sn", "6c", 0, 0, 0.255]], "relaxed_in": "r²SCAN", "starting_structure": "a calculated one from the Open Quantum Materials Database"}, "ground_state": {"method": "r²SCAN", "program": "dft", "energy_above_hull_meV_per_atom": 102}, "notes_on_the_results": {"notes": ["By their coarse meshes of k-points, the list's energies can be several meV off.", "Spins are opposed in all of the Ti–V pairs at 2.57 Å and in half of the V–V pairs at 3.07 Å. The spins form alternating (001) layers, 1.5 to 2.9 Å apart.", "This is the lowest state found from 19 collinear starts. The list's distances and energies, per magnetic atom, are from rougher runs with fewer k-points, on one structure close to the final one. With the two compared states relaxed and with the full k-points, this state lies 25 meV per magnetic atom below parallel spins. The list leaves out further states, from +20 up. The atoms that count as magnetic here are half of the Ti and all of the V.", "In its magnetic order, a distortion shifts atoms by up to 0.05 Å, which is averaged out in the structure that is given."]}}